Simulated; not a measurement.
{"formula": "C18H14F4N2O2", "space_group": "P-1", "property": "Bader charges", "method": {"name": "r²SCAN+rVV10, with Bader's analysis of the density", "program": "our DFT code", "known_error": "In our tests on over 100 crystals, our DFT code's and VASP's mean charges of an element differed by 0.01 e in the median, and by about 0.3 e at most, in perchlorates, where our DFT code's match a calculation with all the electrons."}, "notes": ["Sites are numbered by element in the order of the structure's list, and are given only where an element's atoms differ by 0.05 e or more.", "A Bader charge is not an oxidation state: in a salt it's usually smaller, and in an alloy it also counts how the atoms share the space.", "Our own script averages the atoms' charges, and gives any maximum of the density on a bond between two like atoms of a non-metal or metalloid to those atoms.", "The remaining notes are on the crystal's structure and ground state.", "In a crystal of molecules, the gap in r²SCAN+rVV10 was typically 35 to 45% narrower than by G₀W₀ in our tests."], "structure": {"cell": {"a": 6.084, "b": 7.36, "c": 8.913, "alpha": 87.63, "beta": 75.53, "gamma": 71.25}, "sites": [["C", "2i", 0.0079, 0.31, 0.2816], ["C", "2i", 0.0591, 0.2299, 0.4183], ["C", "2i", 0.0746, 0.8929, 0.4882], ["C", "2i", 0.13, 0.4298, 0.2037], ["C", "2i", 0.2416, 0.268, 0.4667], ["C", "2i", 0.3568, 0.3861, 0.38], ["C", "2i", 0.3504, 0.027, 0.9031], ["C", "2i", 0.3779, 0.8734, 0.9995], ["C", "2i", 0.47, 0.1606, 0.901], ["H", "2i", 0.0879, 0.4992, 0.1001], ["H", "2i", 0.1287, 0.7171, 0.7634], ["H", "2i", 0.1186, 0.8513, 0.3653], ["H", "2i", 0.2429, 0.8715, 0.5202], ["H", "2i", 0.2886, 0.2119, 0.5729], ["H", "2i", 0.4991, 0.4194, 0.4141], ["H", "2i", 0.4557, 0.6101, 0.1925], ["O", "2i", 0.4292, 0.3123, 0.8117], ["N", "2i", 0.3015, 0.4687, 0.252], ["F", "2i", 0.2031, 0.0476, 0.8087], ["F", "2i", 0.2605, 0.7483, 0.9931]], "relaxed_in": "r²SCAN+rVV10", "starting_structure": "a measured one from the Crystallography Open Database"}, "values": {"mean_charges_e": {"C": 0.32, "H": 0.15, "O": -1.22, "N": -1.33, "F": -0.68}, "charges_of_unlike_sites_e": {"C1": -0.02, "C2": -0.01, "C3": 0.03, "C4": 0.56, "C5": -0.03, "C6": 0.53, "C7": 0.56, "C8": 0.56, "C9": 0.72, "H1": 0.09, "H2": 0.09, "H3": 0.04, "H4": 0.02, "H5": 0.1, "H6": 0.05, "H7": 0.64}, "mean_basin_volumes_Å3": {"C": 9.3, "H": 5.5, "O": 16.6, "N": 13.7, "F": 15.1}}, "ground_state": {"method": "r²SCAN+rVV10", "program": "our DFT code", "energy_above_hull_meV_per_atom": 322, "magnetic_order": "none"}, "notes_on_the_results": {"notes": ["The remaining notes are on the crystal's structure and ground state.", "Its volume ends 5% smaller than in the measured structure from which it began. The calculation leaves out thermal and zero-point expansion."]}, "run_times": {"this_property": ["Our DFT code, r²SCAN+rVV10 single point with Bader charges (40 atoms, 120 k-points): 21 s on 16 vCPUs (AMD EPYC)."]}}